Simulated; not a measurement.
{"formula": "La5AuZn2", "space_group": "I4/mcm", "property": "Mössbauer parameters", "of": {"nucleus": "197Au"}, "method": {"name": "r²SCAN", "program": "dft", "known_error": "Those of linear gold(I) were 11 to 38% too small, and those of square-planar gold(III) up to 1.9 mm/s off, most of all where the measured one is near zero. These runs use the DFT code's usual PAW data, as the ground state did."}, "notes": ["The hyperfine field rests on the calculated magnetic order, leaves out its orbital and dipolar parts, which can be as large, and isn't given as a value. It has hardly been tested at this nucleus, and may be several times off.", "Spin–orbit coupling is left out, which can move the gradients at and beside Au. In our tests it moved some heavy elements' by next to nothing, and Bi's in Bi₂Se₃ by over half.", "The gradients are those of the magnetic state, whose order, uneven filling of the orbitals or slight distortion can give a site a gradient or an asymmetry that the structure's symmetry forbids.", "The line was fitted to shifts from −1.47 to +2.45 mm/s, so one outside that range may be further off."], "caution": "The crystal's structure or ground state is in some doubt; see the notes after the results.", "values": {"sites": {"Au": {"isomer_shift_mm_per_s": null, "quadrupole_splitting_mm_per_s": -0.96, "Vzz_1e21_V_per_m2": -9.04, "asymmetry": 0, "Vzz_axis": "along c", "contact_hyperfine_field_T": null}}}, "structure": {"cell": {"a": 7.642, "c": 16.189}, "sites": [["La", "4c", 0, 0, 0], ["La", "16l", 0.1724, 0.6724, 0.1514], ["Au", "4a", 0, 0, 0.25], ["Zn", "8h", 0.3844, 0.8844, 0]], "relaxed_in": "r²SCAN", "starting_structure": "a calculated one from the Alexandria database"}, "ground_state": {"method": "r²SCAN", "program": "dft", "energy_above_hull_meV_per_atom": 42, "magnetic_order": "antiferromagnetic"}, "notes_on_the_results": {"notes": ["The parameters are for atoms at rest. Velocities are for the γ ray of 77.3 keV. The splitting has the sign of eQVzz, for the ground level's tabulated quadrupole moment Q of +547 mb (Stone, IAEA, INDC(NDS)-0833, 2021).", "At Au the isomer shift comes out as +6.61 mm/s.", "At Au the calculation gives a contact hyperfine field of zero.", "The isomer shift is against a source in Pt, from the density at the nucleus by a straight line that is fitted to the measured shifts of 12 sites. It misses those by nearly a fifth of their range, so the shift isn't given as a value.", "The remaining notes are on the crystal's structure and ground state.", "DFT often gives a metal weak moments that the real one lacks, so this one's may not be real."]}, "run_times": {"this_property": ["r²SCAN single point with electric field gradients (16 atoms, 392 k-points, spin-polarised): 2.8 min on 16 vCPUs (Intel Xeon).", "r²SCAN single point with electric field gradients on a coarser k-mesh as a check (16 atoms, 200 k-points, spin-polarised): 6.3 min on 4 vCPUs (Intel Xeon).", "Together these used 70 vCPU-minutes."]}}